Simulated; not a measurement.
{"formula": "NaGaHfBr6", "space_group": "P-31c", "property": "spin–orbit splittings at the band edges", "method": {"name": "r²SCAN with spin–orbit coupling", "program": "dft", "known_error": "In our tests on 11 semiconductors with no atom heavier than tellurium, r²SCAN's split-off energies were typically 5% under the measured ones (in Carrier and Wei, arXiv:cond-mat/0403409), while its gaps are usually too narrow, and its spin splittings have had only one test against measurement (Sakano et al., arXiv:1205.3005)."}, "notes": ["The bands, and so the gap, were made self-consistent with spin–orbit coupling, with no atom moved.", "The crystal has an inversion, which with time reversal keeps every level twofold, so no band's spins are split.", "The remaining notes are on the crystal's structure and ground state.", "The gap of a halide in r²SCAN+rVV10 is typically 25 to 35% too narrow, by our tests."], "values": {"r²SCAN_gap_without_the_coupling_eV": 2.3, "r²SCAN_gap_with_the_coupling_eV": 2.26, "valence_top_at": "Γ", "conduction_bottom_at": "M", "valence_spin_splitting_meV": 0, "valence_spin_splitting_coefficient_α_eV_Å": 0, "conduction_spin_splitting_meV": 0, "conduction_spin_splitting_coefficient_α_eV_Å": 0}, "structure": {"cell": {"a": 7.153, "c": 12.713}, "sites": [["Na", "2c", "1/3", "2/3", 0.25], ["Ga", "2b", 0, 0, 0], ["Hf", "2d", "2/3", "1/3", 0.25], ["Br", "12i", 0.0305, 0.3752, 0.6302]], "relaxed_in": "r²SCAN+rVV10", "starting_structure": "a calculated one from the Alexandria database"}, "ground_state": {"method": "r²SCAN+rVV10", "program": "dft", "energy_above_hull_meV_per_atom": 46, "magnetic_order": "none"}, "notes_on_the_results": {"notes": ["Without the coupling, neither edge is a threefold level that lies clear of the other bands, so no split-off energy is given."]}, "run_times": {"this_property": ["r²SCAN single point, 2 runs (18 atoms): 26 s (32 k-points) and 35 s (75 k-points) on 4 vCPUs (Intel Xeon).", "r²SCAN single point with band energies (18 atoms, 32 k-points, bands at 25 k-points): 20 s on 16 vCPUs (Intel Xeon).", "r²SCAN single point with band energies (18 atoms, 32 k-points, bands at 9 k-points): 31 s on 4 vCPUs (Intel Xeon).", "r²SCAN+SOC single point with band energies (18 atoms, 32 k-points, with a search for the band edges over many further k-points): 28 s on 16 vCPUs (Intel Xeon).", "Together these used 19 vCPU-minutes."]}}